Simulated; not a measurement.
{"formula": "Y2Mg3Ag2", "space_group": "C2/m", "property": "electric field gradients and quadrupole couplings", "method": {"name": "r²SCAN", "program": "dft", "known_error": "In our tests on 74 crystals, 83 quadrupole couplings of various elements lay typically 10% from the measured ones, and within 25% four times in five, though small ones can be far off."}, "notes": ["The gradients are for atoms at rest. Vzz is the tensor's principal value of largest size. A coupling is the size of eQVzz/h, for the isotope's tabulated quadrupole moment Q (Stone, IAEA, INDC(NDS)-0833, 2021). A site's number counts its element's sites in the structure's order."], "caution": "Some of these results are doubtful; see the notes after them.", "structure": {"cell": {"a": 10.685, "b": 4.167, "c": 7.563, "beta": 97.06}, "sites": [["Y", "4i", 0.3731, 0, 0.6482], ["Mg", "2a", 0, 0, 0], ["Mg", "4i", 0.3126, 0, 0.1313], ["Ag", "4i", 0.0886, 0, 0.6528]], "relaxed_in": "r²SCAN", "starting_structure": "a calculated one from the Alexandria database"}, "values": {"sites": {"Y": {"Vzz_1e21_V_per_m2": -2.26, "asymmetry": 0.51}, "Mg1": {"Vzz_1e21_V_per_m2": -1.28, "asymmetry": 0.05, "Vzz_axis": "at 28° to its shortest bond (to Ag)", "isotope": "25Mg", "quadrupole_coupling_size_MHz": 6.16, "highest_NQR_line_MHz": 1.85}, "Mg2": {"Vzz_1e21_V_per_m2": -0.37, "asymmetry": 0.99, "isotope": "25Mg", "quadrupole_coupling_size_MHz": 1.79, "highest_NQR_line_MHz": 0.474}, "Ag": {"Vzz_1e21_V_per_m2": -4.79, "asymmetry": 0.25}}}, "ground_state": {"method": "r²SCAN", "program": "dft", "energy_above_hull_meV_per_atom": 55, "magnetic_order": "none"}, "notes_on_the_results": {"notes": ["At Y and Ag, a coarser mesh of k-points may change the gradient by up to a quarter, or by 0.04 × 10²¹ V/m² where it is small.", "Where the asymmetry is near 1, Vzz's sign and axis say little.", "The remaining notes are on the crystal's structure and ground state.", "Another structure of this formula, one from Alexandria in space group C2/m too but with its atoms arranged differently, lies 44 meV per atom below the crystal."]}, "run_times": {"this_property": ["r²SCAN single point with electric field gradients, 2 runs (7 atoms): 8 s (1,296 k-points) and 44 s (2,560 k-points) on 16 vCPUs."]}}